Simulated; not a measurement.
{"material": "amorphous SiO₂/largely crystalline HfO₂ with an oxide layer of 75% Be and 25% Mg", "family": "dipole layers between amorphous silica and largely crystalline hafnia", "design": {"dopant": "Be", "codopant": "Mg", "share": 25}, "added_cations_1e14_per_cm2": {"Be": 5.44, "Mg": 1.81}, "method": "Learned potentials made this structure. NEP89 quenched the two films, and PET-MAD relaxed them, and then, with every mass set to 25 u, melted the middle of the stack at 5000 K, held it at 3200 K for 4.5 ps, cooled it to 1400 K in 9 ps and then to 100 K, and relaxed it. r²SCAN at 500 eV (PAW, Γ point, dipole correction) then relaxed it for up to 12 steps, towards 0.12 eV/Å. Atoms tagged 0 stayed where the potentials put them, and those tagged 2 moved as one body. The undoped stacks' and crystalline oxides' values were calculated beforehand in the DFT code, with the same PAW files. A threshold shift is the vacuum step of a blank, which is the same stack with a layer of HfO₂, less this stack's.", "check_against_measurements": "This method missed its check: for six elements, differences between mean shifts were 0.32 V off, where 0.25 was allowed and predicting no change gives 0.44. That supports a large change's direction, and not its size. The other quantities are unchecked. No measured shift was compared for Be.", "limits": "There is no silicon channel, gate metal or fixed charge, and the layer was put at the interface by hand. The potentials have no explicit long-range electrostatics. PET-MAD's energies favour large dipoles more than r²SCAN's do, so it probably exaggerates differences between layers. The slab's free faces can set its gap. The melt's height is fixed by an assumed volume for each oxide, which the added thickness mostly repeats.", "note": "This is one small glass. Its step scatters from glass to glass by 0.6 to 1.2 V, depending on the layer, so only the mean of many is a prediction. A state's shares are as the DFT code divides it among the atoms, and another division would give other shares.", "zero_of_the_shifts": "The blank only adds HfO₂ to HfO₂, which should shift nothing, yet its vacuum step lies 0.26 ± 0.05 V from that of the stack with no layer, for an unknown cause. So the zero of these shifts is unsure by about that much, and those from the blank were mostly more negative than the measured ones.", "threshold_shift_of_all_cells_V": {"mean": 0.016, "standard_error": 0.08, "cells": 127, "mean_from_the_stack_with_no_layer": 0.277}, "r2SCAN": {"vacuum_step_hafnia_less_silica_eV": -1.357, "slab_gap_eV": 4.344, "highest_filled_state_shares": {"O": 0.95, "Si": 0.0, "Hf": 0.05, "Be": 0.0, "Mg": 0.0}, "lowest_empty_state_shares": {"O": 0.44, "Si": 0.01, "Hf": 0.54, "Be": 0.01, "Mg": 0.01}, "threshold_shift_V": -0.345, "largest_force_left_eV_per_angstrom": 0.101, "dopants": {"Be": {"effective_coordination_number": 3.05, "oxygen_bond_angstrom": 1.559, "share_of_its_oxygens_on_Si": 0.56, "share_of_its_oxygens_on_Hf": 0.44}, "Mg": {"effective_coordination_number": 4.5, "oxygen_bond_angstrom": 2.036, "share_of_its_oxygens_on_Si": 0.1, "share_of_its_oxygens_on_Hf": 0.8}}, "Si_O_Si_bridges": 43, "oxygens_on_one_Si": 11, "O_O_bonds": 0}, "structure_from_the_learned_potentials": {"cell_angstrom": [10.5, 10.5, 27.0], "elements": "O O O O O Si Si Si Si O Si Si O O O O O O O O Si Si O O Si Si O O O O Si O O Si Si O O Si O O Si Si Si Si O Si O O O O O O Si Si O O O Si O O O O O Si O O O O O Si O O Hf O Hf Hf Hf Hf O O O O O O O O O O O Hf O O O O O O O O O O O O O O Hf Hf Hf O O O O O Hf Hf Hf O O O O O Hf Hf Hf Hf Hf Hf O Hf O Hf Hf O O O O O Hf Hf O O Hf O O O Be O O Be O O Mg O O Be Be O O Be Mg Be", "tags": "0110100111100100111001010110001111000011111110111000011100000000001110012211112111212112212221211212122112122121212112121221222211221111212221121111111111111111", "positions_angstrom": [[1.5, 6.109, 8.348], [0.943, 3.446, 14.311], [2.348, 7.802, 11.579], [9.453, 1.032, 5.021], [9.44, 6.899, 17.754], [4.208, 8.184, 6.026], [9.647, 2.476, 5.816], [8.318, 6.464, 10.7], [1.097, 8.74, 11.038], [4.353, 9.303, 10.736], [7.021, 4.049, 9.228], [3.072, 6.487, 8.215], [7.533, 4.379, 7.718], [8.619, 6.231, 12.278], [8.498, 3.562, 5.403], [2.8, 2.696, 7.34], [2.02, 1.686, 9.511], [0.583, 3.282, 11.459], [4.752, 6.977, 12.105], [9.347, 2.106, 7.379], [7.524, 4.675, 6.131], [0.8, 2.579, 12.99], [7.769, 8.031, 7.46], [3.194, 3.676, 10.636], [6.704, 9.218, 7.49], [0.199, 7.017, 8.721], [6.238, 6.269, 14.28], [3.265, 4.152, 5.256], [8.193, 6.123, 5.747], [9.105, 8.671, 5.22], [1.967, 2.637, 10.814], [6.692, 0.152, 10.435], [9.055, 0.582, 9.58], [4.709, 3.056, 10.646], [9.963, 10.041, 5.533], [0.976, 9.902, 5.013], [5.645, 8.907, 6.305], [2.952, 1.328, 8.205], [4.6, 1.429, 10.784], [2.591, 10.336, 13.734], [4.788, 6.247, 13.541], [3.84, 7.745, 10.961], [7.937, 1.298, 10.579], [5.23, 3.265, 13.539], [9.621, 6.318, 9.702], [2.338, 2.895, 5.784], [8.042, 1.464, 12.159], [3.786, 6.806, 9.654], [7.278, 5.354, 10.135], [3.351, 7.867, 7.379], [0.69, 3.065, 5.652], [9.98, 10.101, 7.155], [4.397, 5.188, 5.894], [5.04, 0.079, 9.896], [5.923, 9.128, 8.914], [8.383, 9.644, 13.91], [5.934, 4.643, 5.691], [2.359, 10.478, 5.628], [3.961, 5.355, 7.463], [3.424, 9.337, 5.206], [2.252, 0.192, 7.26], [2.692, 1.472, 5.034], [4.458, 0.77, 8.469], [8.807, 7.499, 6.353], [10.143, 7.243, 7.216], [4.354, 6.725, 5.279], [0.733, 8.341, 9.496], [7.717, 2.71, 9.833], [5.444, 3.643, 9.323], [9.003, 0.622, 7.936], [7.481, 0.161, 7.507], [10.391, 8.424, 12.048], [4.097, 5.033, 21.558], [5.247, 3.282, 21.983], [8.388, 1.408, 17.696], [9.116, 7.871, 13.325], [0.458, 6.651, 16.509], [0.684, 10.442, 16.585], [10.497, 3.291, 21.987], [9.518, 10.129, 17.604], [4.246, 7.047, 17.753], [9.538, 3.103, 17.884], [2.805, 3.289, 21.934], [3.704, 6.875, 14.598], [5.568, 5.033, 20.169], [6.982, 3.241, 18.186], [2.097, 5.183, 16.12], [5.566, 8.534, 20.166], [10.494, 10.29, 21.982], [8.554, 1.034, 14.06], [8.052, 10.289, 21.932], [8.094, 8.538, 19.975], [5.568, 1.536, 20.164], [10.381, 1.305, 13.31], [2.802, 10.286, 21.929], [4.597, 5.0, 16.357], [6.709, 8.49, 16.482], [2.846, 1.541, 19.974], [1.983, 1.512, 16.387], [2.844, 8.54, 19.97], [6.966, 10.461, 18.325], [5.244, 10.285, 21.979], [5.242, 6.783, 21.981], [6.914, 6.513, 18.343], [5.949, 6.655, 16.622], [1.432, 10.291, 20.456], [3.316, 1.61, 17.918], [8.095, 5.037, 19.977], [10.493, 6.787, 21.983], [1.769, 8.655, 16.234], [8.05, 6.792, 21.932], [7.735, 7.982, 10.682], [6.686, 3.285, 20.457], [5.842, 10.368, 16.516], [1.436, 3.292, 20.458], [4.18, 10.128, 17.819], [10.015, 4.917, 16.324], [8.097, 1.54, 19.976], [4.28, 3.402, 18.414], [8.054, 3.289, 21.934], [3.204, 5.062, 17.892], [4.095, 8.534, 21.555], [9.345, 8.538, 21.56], [8.486, 4.971, 17.83], [6.682, 6.785, 20.458], [9.348, 5.037, 21.561], [2.801, 6.79, 21.925], [4.1, 1.535, 21.558], [1.714, 6.768, 18.278], [0.61, 3.231, 16.37], [6.683, 10.286, 20.457], [0.317, 8.54, 20.17], [1.776, 3.401, 18.146], [7.409, 5.249, 16.176], [4.625, 9.889, 15.024], [4.222, 4.666, 13.779], [9.349, 1.54, 21.561], [2.972, 8.547, 17.958], [0.318, 1.544, 20.17], [2.846, 5.035, 19.972], [1.431, 6.789, 20.454], [1.662, 10.311, 18.334], [6.646, 3.524, 14.27], [0.316, 5.039, 20.168], [6.962, 9.075, 10.106], [7.431, 1.038, 15.883], [10.203, 7.444, 14.866], [6.941, 4.906, 14.765], [9.928, 1.509, 15.902], [1.537, 10.24, 11.176], [8.21, 8.537, 17.976], [5.032, 1.779, 16.846], [2.221, 1.905, 12.313], [3.923, 0.534, 14.196], [3.469, 5.303, 15.259], [5.513, 3.52, 11.953], [4.524, 1.913, 13.934], [2.089, 0.328, 12.422], [3.057, 8.715, 14.595], [5.558, 3.032, 17.596]]}, "structure_after_r2SCAN": {"cell_angstrom": [10.5, 10.5, 27.0], "elements": "O O O O O Si Si Si Si O Si Si O O O O O O O O Si Si O O Si Si O O O O Si O O Si Si O O Si O O Si Si Si Si O Si O O O O O O Si Si O O O Si O O O O O Si O O O O O Si O O Hf O Hf Hf Hf Hf O O O O O O O O O O O Hf O O O O O O O O O O O O O O Hf Hf Hf O O O O O Hf Hf Hf O O O O O Hf Hf Hf Hf Hf Hf O Hf O Hf Hf O O O O O Hf Hf O O Hf O O O Be O O Be O O Mg O O Be Be O O Be Mg Be", "tags": "0110100111100100111001010110001111000011111110111000011100000000001110012211112111212112212221211212122112122121212112121221222211221111212221121111111111111111", "positions_angstrom": [[1.5, 6.109, 8.348], [1.04, 3.548, 14.177], [2.412, 7.845, 11.596], [9.453, 1.032, 5.021], [9.72, 6.984, 17.61], [4.208, 8.184, 6.026], [9.647, 2.476, 5.816], [8.353, 6.47, 10.691], [1.148, 8.758, 11.025], [4.356, 9.361, 10.713], [7.047, 4.06, 9.22], [3.072, 6.487, 8.215], [7.533, 4.379, 7.718], [8.677, 6.222, 12.26], [8.498, 3.562, 5.403], [2.8, 2.696, 7.34], [2.018, 1.688, 9.492], [0.635, 3.357, 11.361], [4.888, 7.082, 12.002], [9.347, 2.106, 7.379], [7.524, 4.675, 6.131], [0.879, 2.662, 12.88], [7.769, 8.031, 7.46], [3.24, 3.732, 10.523], [6.704, 9.218, 7.49], [0.218, 7.037, 8.715], [6.469, 6.366, 14.104], [3.265, 4.152, 5.256], [8.193, 6.123, 5.747], [9.105, 8.671, 5.22], [2.01, 2.709, 10.73], [6.716, 0.169, 10.422], [9.082, 0.573, 9.573], [4.746, 3.096, 10.565], [9.963, 10.041, 5.533], [0.976, 9.902, 5.013], [5.645, 8.907, 6.305], [2.952, 1.328, 8.205], [4.638, 1.479, 10.753], [2.711, 10.456, 13.688], [4.993, 6.35, 13.424], [3.88, 7.798, 10.917], [7.964, 1.313, 10.545], [5.375, 3.367, 13.417], [9.65, 6.333, 9.694], [2.338, 2.895, 5.784], [8.092, 1.514, 12.111], [3.79, 6.823, 9.643], [7.306, 5.359, 10.133], [3.351, 7.867, 7.379], [0.69, 3.065, 5.652], [9.98, 10.101, 7.155], [4.397, 5.188, 5.894], [5.067, 0.114, 9.885], [5.937, 9.136, 8.919], [8.499, 9.701, 13.811], [5.934, 4.643, 5.691], [2.359, 10.478, 5.628], [3.961, 5.355, 7.463], [3.424, 9.337, 5.206], [2.252, 0.192, 7.26], [2.692, 1.472, 5.034], [4.458, 0.77, 8.469], [8.807, 7.499, 6.353], [10.143, 7.243, 7.216], [4.354, 6.725, 5.279], [0.798, 8.35, 9.48], [7.749, 2.717, 9.798], [5.477, 3.646, 9.234], [9.003, 0.622, 7.936], [7.481, 0.161, 7.507], [10.419, 8.411, 11.987], [4.408, 5.109, 21.375], [5.558, 3.358, 21.8], [8.665, 1.488, 17.535], [9.165, 7.888, 13.295], [0.719, 6.741, 16.356], [0.959, 10.508, 16.388], [10.808, 3.367, 21.804], [9.803, 10.191, 17.421], [4.523, 7.126, 17.59], [9.81, 3.189, 17.732], [3.116, 3.365, 21.751], [3.966, 6.988, 14.521], [5.878, 5.109, 19.986], [7.252, 3.307, 18.005], [2.358, 5.254, 15.958], [5.877, 8.611, 19.984], [10.804, 10.366, 21.799], [8.706, 1.083, 13.96], [8.362, 10.365, 21.75], [8.404, 8.614, 19.792], [5.879, 1.612, 19.981], [10.512, 1.351, 13.18], [3.113, 10.362, 21.747], [4.87, 5.076, 16.193], [6.97, 8.562, 16.28], [3.157, 1.617, 19.792], [2.238, 1.596, 16.208], [3.155, 8.616, 19.787], [7.252, 10.518, 18.142], [5.555, 10.361, 21.796], [5.553, 6.859, 21.799], [7.198, 6.588, 18.156], [6.211, 6.734, 16.455], [1.743, 10.367, 20.274], [3.577, 1.693, 17.736], [8.406, 5.113, 19.794], [10.804, 6.864, 21.8], [2.023, 8.708, 16.062], [8.361, 6.868, 21.75], [7.765, 7.988, 10.674], [6.996, 3.361, 20.274], [6.087, 10.437, 16.348], [1.746, 3.368, 20.276], [4.454, 10.191, 17.641], [10.286, 5.009, 16.187], [8.408, 1.617, 19.793], [4.56, 3.473, 18.244], [8.365, 3.365, 21.751], [3.484, 5.128, 17.722], [4.406, 8.61, 21.372], [9.656, 8.614, 21.378], [8.755, 5.064, 17.644], [6.992, 6.861, 20.275], [9.659, 5.114, 21.378], [3.112, 6.866, 21.743], [4.411, 1.611, 21.375], [1.994, 6.848, 18.109], [0.846, 3.298, 16.235], [6.994, 10.362, 20.274], [0.627, 8.616, 19.988], [2.06, 3.469, 17.988], [7.687, 5.339, 15.971], [4.862, 10.007, 14.829], [4.403, 4.786, 13.657], [9.66, 1.616, 21.379], [3.239, 8.613, 17.782], [0.629, 1.62, 19.988], [3.157, 5.111, 19.79], [1.741, 6.865, 20.271], [1.943, 10.388, 18.138], [6.813, 3.614, 14.098], [0.627, 5.115, 19.986], [6.981, 9.079, 10.107], [7.652, 1.152, 15.754], [10.344, 7.568, 14.787], [7.17, 4.989, 14.578], [10.164, 1.583, 15.776], [1.563, 10.263, 11.174], [8.492, 8.63, 17.79], [5.288, 1.85, 16.67], [2.3, 1.986, 12.22], [4.069, 0.659, 14.092], [3.716, 5.402, 15.128], [5.596, 3.599, 11.823], [4.616, 2.053, 13.824], [2.138, 0.406, 12.382], [3.3, 8.811, 14.439], [5.827, 3.095, 17.418]]}, "run_times": ["melt and quench of 2 cells with the learned potential PET-MAD, 64 runs (160 atoms): 1,995 to 9,053 s each on 4 vCPUs (AMD EPYC, Intel Xeon).", "r²SCAN relaxation, 128 runs (160 atoms): 138 to 1,126 s each on 16 vCPUs (AMD EPYC, Intel Xeon).", "HSE06 single point, 4 runs (160 atoms): 583 to 738 s each on 16 vCPUs (Intel Xeon)."]}